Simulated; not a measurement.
{"formula": "Li5PaS5", "space_group": "C2/m", "property": "relaxed structure and formation energy", "method": {"name": "r²SCAN", "program": "dft", "known_error": "On compounds of Pa to Cm in our tests, with or without rVV10, it missed over 50 measured formation enthalpies by 0.07 to 0.08 eV per atom and 147 volumes by 2.2% on average. Its competing phases and elements may have used any of our builds. Put on one zero, their energies agreed within 0.13 meV per atom in nine of ten, but about one magnetic run in fifty ended in another state."}, "notes": ["A learned potential took the relaxation's first steps, and DFT finished it. No distortion of lower symmetry was looked for, except any that an order of spins or orbitals brings, so the crystal may be unstable against one.", "The values with spin–orbit coupling rest on a further run, with no atom moved. All the others leave it out. With Pa to Cm we haven't tested the coupling's effect on the formation energy against measurement, and it can differ much between functionals and between programs.", "The hull is built from a list of measured and predicted phases of these elements, in the same method. Most of those were relaxed by a learned potential and then loosely by DFT, which in a few left the potential's cell as it was.", "In our tests the cohesive energies of Th to Cm missed by up to 1 eV per atom.", "A label such as Li1 counts that element's sites, in the structure's order.", "The formation energy is relative to bcc Li, tetragonal Pa and orthorhombic S₈.", "Our list of phases has no other structure of this formula, so none was compared.", "Few compounds of Pa have been made, so a missing competing phase is likelier than usual.", "Protactinium has no stable isotope, so this crystal is radioactive.", "The gap in r²SCAN is typically 20 to 30% too narrow, by our tests.", "With spin–orbit coupling a gap in r²SCAN is usually too narrow, so it needn't be nearer the real one than the gap without."], "values": {"formation_energy_eV_per_atom": -1.611, "energy_above_hull_meV_per_atom": 33, "cohesive_energy_eV_per_atom": 4.25, "band_gap_eV": 2.1, "gap_is_direct": false, "least_direct_gap_eV": 2.13, "density_g_per_cm3": 3.16, "volume_Å3_per_atom": 20.38, "magnetic_order": "none", "formation_energy_with_spin_orbit_eV_per_atom": -1.617, "band_gap_with_spin_orbit_eV": 1.92, "least_direct_gap_with_spin_orbit_eV": 1.93, "dimensions_of_bonding": 3, "is_polar": false, "nearest_neighbours_Å": {"Li–S": 2.43, "Pa–S": 2.6}, "neighbours": {"Li1": "4 S (2 at 2.44 and 2 at 2.76 Å, the nearest two 180° apart) [LiS₄ square, uneven bonds]", "Li2": "5 S at 2.43 to 2.75 Å [LiS₅ square pyramid]", "Li3": "5 S at 2.47 to 2.82 Å [LiS₅ square pyramid]", "Pa": "6 S (2 at 2.60, 2 at 2.62 and 2 at 2.65 Å) [PaS₆ octahedron]", "S1": "2 Pa at 2.65 Å and 4 Li (2 at 2.75 and 2 at 2.82 Å)", "S2": "5 Li at 2.43 to 2.69 Å and 1 Pa at 2.62 Å", "S3": "5 Li at 2.52 to 2.76 Å and 1 Pa at 2.60 Å"}, "shortest_distances_of_other_pairs_Å": {"Li–Li": 3.33, "Li–Pa": 3.55}, "lowest_mixture_of_other_formulas": [{"formula": "Li3PaS4", "space_group": "P2/c", "share_of_atoms": 0.727, "formation_energy_eV_per_atom": -1.694, "structure_is_from": "Alexandria"}, {"formula": "Li2S", "space_group": "Fm-3m", "share_of_atoms": 0.273, "formation_energy_eV_per_atom": -1.511, "structure_is_from": "the Materials Project"}], "energy_above_that_mixture_meV_per_atom": 33}, "structure": {"cell": {"a": 12.16, "b": 5.299, "c": 7.405, "beta": 110.03}, "sites": [["Li", "2a", 0, 0, 0], ["Li", "4i", 0.3034, 0, 0.1745], ["Li", "4i", 0.3094, 0, 0.6341], ["Pa", "2c", 0, 0, 0.5], ["S", "2d", 0, 0.5, 0.5], ["S", "4i", 0.1512, 0, 0.3187], ["S", "4i", 0.1695, 0, 0.8292]], "relaxed_in": "r²SCAN", "before_relaxation": {"source": "a calculated one from the Open Quantum Materials Database", "space_group": "C2/m", "cell": {"a": 12.078, "b": 5.285, "c": 7.356, "beta": 110.01}, "sites": [["Li", "2a", 0, 0, 0], ["Li", "4i", 0.3049, 0, 0.1755], ["Li", "4i", 0.3097, 0, 0.6339], ["Pa", "2c", 0, 0, 0.5], ["S", "2d", 0, 0.5, 0.5], ["S", "4i", 0.1518, 0, 0.3172], ["S", "4i", 0.1703, 0, 0.8316]]}}, "notes_on_the_results": {"notes": ["Through its 4 S, Li1 shares edges with 2 Li and 2 Pa, and corners with 12 Li (Li–S–Li 97 to 178°). Through its 5 S, Li2 shares edges with 6 Li and 2 Pa, and corners with 7 Li (Li–S–Li 97 to 180°) and 2 Pa. Through its 5 S, Li3 shares edges with 5 Li and 3 Pa, and corners with 9 Li (Li–S–Li 100 to 180°). Through its 6 S, Pa shares edges with 12 Li, and corners with 4 Li and 2 Pa (Pa–S–Pa 180°).", "No moments survive from a start with parallel spins.", "The band gap is indirect, from a point near k = (0.22, 0.5, −0.11) to the zone-boundary point k = (0.5, 0.5, 0). At their nearest, the two edges' k-points lie 0.21 Å⁻¹ apart. The least direct gap lies at a point near k = (0.33, 0.5, −0.17). Here k is in the reciprocal axes of the conventional cell."]}, "run_times": {"relaxation_and_ground_state": ["The learned potential PET-MAD, first guess at the structure, which DFT may not use (11 atoms): 10 s on 4 vCPUs (AMD EPYC).", "r²SCAN single point, 3 runs (11 atoms): from 7 s (36 k-points, spin-polarised) to 17 s (200 k-points) on 4 vCPUs (Intel Xeon), summing to 34 s.", "r²SCAN relaxation (11 atoms, 36 k-points, 6 steps): 16 s on 4 vCPUs (Intel Xeon).", "r²SCAN single point with band energies (11 atoms, 36 k-points, bands at 89 k-points): 6 s on 16 vCPUs (Intel Xeon).", "r²SCAN single point with band energies, 2 runs (11 atoms, 36 k-points): 10 s (bands at 45 k-points) and 15 s (bands at 71 k-points) on 4 vCPUs (Intel Xeon).", "r²SCAN+SOC single point with band energies, 2 runs (11 atoms, 30 k-points): 10 s (bands at 14 k-points) and 12 s (with a search for the band edges over many further k-points) on 16 vCPUs (Intel Xeon).", "Together these used 13 vCPU-minutes."]}}